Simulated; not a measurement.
{"formula": "NiCu3", "space_group": "Cmmm", "property": "magnetic ordering temperature, exchange couplings and magnons", "method": {"name": "r²SCAN linear response, with a classical Monte Carlo", "program": "The DFT code and UppASD 6.0.2"}, "notes": ["The spins are turned slightly, with all the electrons free to relax, and the energy is mapped on E = −Σ J e·e over pairs of unit vectors, so a positive J favours parallel spins.", "The model leaves out anisotropy, which can hold a collinear order against a small gain.", "The Curie–Weiss temperature is much rougher than an ordering temperature, and can have the wrong sign where couplings compete.", "A coupling's neighbours are the number of such pairs that an atom of its first site has, on average."], "caution": "Some of these results are doubtful; see the notes after them.", "values": {"curie_temperature_K": null, "mean_field_temperature_K": 145, "curie_weiss_temperature_K": 144, "model_keeps_the_order": false, "magnon_bandwidth_meV": null, "mean_spins_with_what_they_induce_μB": {"Ni": 0.33}, "chief_couplings": [{"pair": "Ni–Ni", "distance_Å": 2.45, "neighbours": 4, "J_meV": 3.73}, {"pair": "Ni–Ni", "distance_Å": 2.64, "neighbours": 2, "J_meV": 5.88}, {"pair": "Ni–Ni", "distance_Å": 4.12, "neighbours": 2, "J_meV": 1.15}, {"pair": "Ni–Ni", "distance_Å": 4.46, "neighbours": 4, "J_meV": 2.28}, {"pair": "Ni–Ni", "distance_Å": 4.89, "neighbours": 4, "J_meV": -1.32}, {"pair": "Ni–Ni", "distance_Å": 6.91, "neighbours": 4, "J_meV": 1.26}, {"pair": "Ni–Ni", "distance_Å": 7.92, "neighbours": 2, "J_meV": -1.26}, {"pair": "Ni–Ni", "distance_Å": 8.65, "neighbours": 4, "J_meV": -0.26}, {"pair": "Ni–Ni", "distance_Å": 8.65, "neighbours": 4, "J_meV": 0.25}]}, "structure": {"cell": {"a": 2.638, "b": 4.118, "c": 8.248}, "sites": [["Ni", "2a", 0, 0, 0], ["Cu", "2d", 0, 0, 0.5], ["Cu", "4l", 0, 0.5, 0.2471]], "relaxed_in": "r²SCAN", "starting_structure": "a calculated one from the Materials Project"}, "ground_state": {"method": "r²SCAN", "program": "dft", "energy_above_hull_meV_per_atom": 61, "magnetic_order": "ferromagnetic", "kind_of_order_is_decided_in_this_method": false}, "notes_on_the_results": {"notes": ["In this calculation it is a metal.", "All of one atom's couplings add up to: Ni +37.1 meV. The model fades them out between 12 and 24 Å, and each sum is of the faded ones, though the chief couplings are given whole.", "Cooled in UppASD, the model ends in another collinear order, 0.13 meV per spin below this order. That gain is 0.7% of the cooled state's energy. In that state the Ni–Ni pairs at 8.65 Å that are parallel in this order have a mean cosine of 0.00, and the Ni–Ni pairs at 12.23 Å that are parallel in this order have a mean cosine of −0.33.", "In a classical Monte Carlo (UppASD) the cooled state orders at 100 K, against 145 K in mean field. Since that state isn't the collinear order that was calculated, only the mean-field figure, which is nearly the same for both, is given as a value. In one direction its order has next to no stiffness, since its layers or chains are hardly coupled or since couplings cancel, and a lone layer or chain of such spins never quite orders. So the Monte Carlo's figure is only an estimate: the temperature at which the order spreads across the finite sample that was simulated, or across one of its layers. Whether and where the real crystal orders would depend on its anisotropy and on quantum fluctuations, which are left out.", "The response is on a k-mesh of 2,000 points, with a smearing of 0.1 eV.", "A metal's distant couplings converge slowly. In our test on 142 metals of up to 16 atoms, by the force theorem, a k-mesh 1.5 times as fine, with the couplings faded out by 36 Å, changed the mean-field temperature by a median 1%. It changed those stiffnesses and magnon speeds that we would give as values by a median 3%, and one in ten by over 14%, and it reversed the order's stability against small turns in 9 of the metals.", "The remaining notes are on the crystal's structure and ground state.", "Another structure of this formula, one built by analogy with a form of PdCu₃, in space group P4/mmm, lies 36 meV per atom below the crystal.", "The magnetic order is undecided, since the lowest states are too close to rank with confidence. DFT often gives a metal weak moments that the real one lacks, so this one's may not be real."]}, "run_times": {"this_property": ["r²SCAN single point (4 atoms, 384 k-points, spin-polarised, light settings): 9 s on 4 vCPUs (AMD EPYC).", "r²SCAN single point with exchange couplings (4 atoms, 2,000 k-points, spin-polarised): 8.6 min on 4 vCPUs (Intel Xeon).", "UppASD, classical Heisenberg Monte Carlo temperature scan with the model's ground state (1 spin and 636 couplings per cell, supercells of some thousands of spins): 13 min on 4 vCPUs (AMD EPYC).", "Together these used 85 vCPU-minutes."]}}